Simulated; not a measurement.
{"title": "First ligand exchange, on hydroxylated rutile SnO₂(110), with 4.7 terminal OH and 4.7 bridging OH per nm²: SiMe₃(NMe₂) binds at O–H and loses NMe₂ as HNMe₂", "sort": "first ligand exchange", "process": "Steps of this sort occur in an inhibitor's adsorption for area-selective deposition. These molecules and this surface are one of many combinations that were calculated for comparison, and need not be a working process.", "equation": "O–H* + SiMe₃(NMe₂) → O–SiMe₃* + HNMe₂", "notation": "A star marks what is bound to the surface. Me is methyl and NMe₂ is dimethylamido.", "surface": "hydroxylated rutile SnO₂(110), with 4.7 terminal OH and 4.7 bridging OH per nm²", "molecules": ["SiMe₃(NMe₂), (dimethylamino)trimethylsilane (DMATMS)", "HNMe₂, dimethylamine"], "series": [{"series": "on several surfaces: SiMe₃(NMe₂) binds at X–H and loses NMe₂ as HNMe₂", "what_changes": "the surface", "here": "hydroxylated rutile SnO₂(110), with 4.7 terminal OH and 4.7 bridging OH per nm²"}], "method": {"slab": "The slab was cut from the bulk crystal, with 4 trilayers, of which the lowest 2 are held. Water was split on it, at places that were sought with the learned potential PET-MAD and ranked in r²SCAN+rVV10. Its back has the same ending, which is held too. The cell has r²SCAN+rVV10's own lattice constants. Binding on this face changes with the number of layers. On the bare slab, split water is bound about 0.1 eV (6%) more weakly than with five or six. For this record DFT relaxed all but the 90 held atoms of the slab's 180 (Sn₄₈H₂₄O₁₀₈), in a periodic cell of 11.71 by 11.71 Å at 70° (1.29 nm²) that is 35 Å high.", "dft": "Plane-wave PAW DFT in our DFT code, with a cutoff of 540 eV (around which the plane waves fade out), the Γ point alone, Gaussian smearing of 0.01 eV and a dipole correction. Each gas is one molecule in a box, at the same cutoff. Structures were converged on r²SCAN+rVV10's own forces, to 0.03 eV/Å unless a doubt says otherwise, by our optimiser, in which a learned potential only chooses the next point. Each energy is then a single point with a search for lower electronic states, magnetic ones included. The values in HSE06-D3(BJ), rev-vdW-DF2 and RPBE are such single points on r²SCAN+rVV10's structures, and not those methods' own minima or saddles. RPBE has no dispersion term, so can put a state that dispersion binds, as it does a large adsorbed molecule, far too high. The values on a finer k-mesh are single points on the same structures. VASP 6.6.1 repeated r²SCAN+rVV10's single points, with its own PAW datasets and a cutoff of 600 eV.", "search": "Paths were searched with the potential PET-MAD (PET-MAD-S 1.6, learned from r²SCAN without spin), with D3(BJ) added. From 9 choices of reacting atoms it relaxed 213 poses with the bonds half made, tried to climb from 32 of them to saddles, and drove the bonds from 20 other starts, and found 12 paths, repeats included. The choices were of these sorts: at an OH bonded to one Sn, with that group's own hydrogen; at an OH bonded to two Sn, with that group's own hydrogen; at an OH bonded to two Sn, with the proton of a neighbour, an OH bonded to one Sn; at an OH bonded to one Sn, with the proton of a neighbour, an OH bonded to one Sn; at an OH bonded to one Sn, with the proton of a neighbour, an OH bonded to two Sn; at an OH bonded to two Sn, with the proton of a neighbour, an OH bonded to two Sn. A second learned potential made 148 further searches for saddles and relaxed 200 poses of the adsorbed gas. The path that is given began as the second potential's proposal. 4 of the lowest paths were then tried in DFT. The record gives one that runs downhill from the gas if there is one, and otherwise the lowest, preferring those without side reactions. Each saddle has a negative curvature in DFT, and was followed down on both sides. A lower path, or another reaction altogether, may exist. Any barrier between the gas and the path's start wasn't searched for in DFT.", "zero_point_terms": "They are harmonic, from the vibrations of 14 atoms at and around the reacting bonds, with all the others held. Each is for r²SCAN+rVV10's own states, and needn't suit a method whose value is between others. None is given for a value whose free molecule isn't wholly among those atoms. ", "warnings": "The optimiser's points go through the program's interface for dynamics, which can warn of a trajectory's energy whenever the search jumps to an unrelated structure. A real change of electronic state at a given structure shows against its single point, and is then listed as a doubt."}, "known_errors": ["This sort of step missed our check against measurements. Against 4 measured apparent activation energies, of silanes with silica's OH and of water with Al–CH₃, with zero-point terms added, r²SCAN+rVV10 was off by 0.27 eV on average (31% of their mean size), and too low in 2. On the same structures the error was 0.26 eV (30%) in HSE06-D3(BJ), 0.28 eV (33%) in rev-vdW-DF2, 0.48 eV (56%) in RPBE. Of 5 differences over 0.3 eV between those cases, r²SCAN+rVV10 had the right sign in 3, and was off by 0.45 eV (55%) on average. One reference was measured in supercritical CO₂, and one is our slope through two measured rates. No barrier of a metal precursor, or on a nitride, was checked. As a rough test of energies, one molecule's ligand exchanges in r²SCAN+rVV10 released this share of a whole cycle's measured heat, which includes the film's condensation: 72% for Al₂O₃.", "In 97 random steps of this kind, searched with one potential, a second search with twice the tries found a path more than 0.1 eV lower, or one with no barrier, in 16, where barriers averaged 0.9 eV. Three slower ones hadn't ended, and neither search can find a mechanism that wasn't among its routes.", "On our structures, mostly of non-metals, VASP's single points repeated 133 of r²SCAN+rVV10's barriers to 0.008 eV on average (1% of their mean size), and 159 reaction energies to 0.012 eV (1%). A finer k-mesh moved such values by under 0.01 eV on average (under 1%), and by 0.17 eV at most.", "Energies are electronic ones, extrapolated to no smearing, with no zero-point, thermal or entropy terms and no spin–orbit coupling. They hold for this slab and coverage, and the slab's size wasn't varied for this case."], "doubts": ["Some of these results are doubtful; see the notes after them."], "reacting_bonds": {"site_and_mechanism": "at an OH bonded to one Sn, with the proton of a neighbour, an OH bonded to two Sn", "bonds_to_form": ["H167–N195", "Si181–O174"], "bonds_to_break": ["O161–H167"], "pairs_that_the_search_drew_together": ["H175–O161"], "bonds_free_to_break_or_stay": ["Si181–N195", "O174–H175"]}, "outcome": "One saddle was found on the path.", "values": [{"quantity": "barrier, for a later part of the step", "definition": "The energy of the saddle less that of the path's start. In HSE06-D3(BJ), another of the path's saddles or minima gives a larger value, which is the one given.", "eV": {"r²SCAN+rVV10": 0.67, "HSE06-D3(BJ)": 0.7, "rev-vdW-DF2": 0.73, "RPBE": 1.06, "r²SCAN+rVV10 on a finer k-mesh": 0.67, "r²SCAN+rVV10 in VASP": 0.69}, "agreement": "The slab's 3 methods with dispersion span 0.06 eV, or 9% of r²SCAN+rVV10's value.", "zero_point_term_to_add_eV": {"r²SCAN+rVV10": 0.03}}, {"quantity": "saddle's energy from the gas, for a later part of the step", "definition": "The energy of the saddle less that of the reactants apart. It's negative where the saddle lies below the gas's level.", "eV": {"r²SCAN+rVV10": -0.13, "HSE06-D3(BJ)": -0.12, "rev-vdW-DF2": -0.03, "RPBE": 1.3, "r²SCAN+rVV10 on a finer k-mesh": -0.13, "r²SCAN+rVV10 in VASP": -0.13}, "agreement": "The slab's 3 methods with dispersion agree on the sign, and span 0.10 eV, or 77% of r²SCAN+rVV10's value. RPBE, without dispersion, has the opposite sign to r²SCAN+rVV10."}, {"quantity": "reverse barrier, for a part of the step", "definition": "The energy of the saddle less that of the path's end.", "eV": {"r²SCAN+rVV10": 0.8, "HSE06-D3(BJ)": 0.91, "rev-vdW-DF2": 0.83, "RPBE": 1.18, "r²SCAN+rVV10 on a finer k-mesh": 0.8, "r²SCAN+rVV10 in VASP": 0.81}, "agreement": "The slab's 3 methods with dispersion span 0.11 eV, or 14% of r²SCAN+rVV10's value.", "zero_point_term_to_add_eV": {"r²SCAN+rVV10": 0.04}}, {"quantity": "largest rise", "definition": "Each method's own largest rise from one state to a later one, between the reactants and the products, among the states that it calculated. In r²SCAN+rVV10 it's from the path's start to the saddle.", "eV": {"r²SCAN+rVV10": 0.67, "HSE06-D3(BJ)": 0.7, "rev-vdW-DF2": 0.73, "RPBE": 1.3, "r²SCAN+rVV10 on a finer k-mesh": 0.67, "r²SCAN+rVV10 in VASP": 0.69}, "agreement": "The slab's 3 methods with dispersion span 0.06 eV, or 9% of r²SCAN+rVV10's value.", "zero_point_term_to_add_eV": {"r²SCAN+rVV10": 0.03}}, {"quantity": "adsorption energy", "definition": "The energy of the adsorbed complex less that of the reactants apart. It's negative where the gas binds, before it reacts. Only places near the reacting sites were searched.", "eV": {"r²SCAN+rVV10": -0.79, "HSE06-D3(BJ)": -0.82, "rev-vdW-DF2": -0.72, "RPBE": 0.26, "r²SCAN+rVV10 on a finer k-mesh": -0.78, "r²SCAN+rVV10 in VASP": -0.8}, "agreement": "The slab's 3 methods with dispersion agree on the sign, and span 0.10 eV, or 13% of r²SCAN+rVV10's value. RPBE, without dispersion, has the opposite sign to r²SCAN+rVV10."}, {"quantity": "reaction energy", "definition": "The energy of the products apart less that of the reactants apart. It's negative where the step releases energy. The surface after was relaxed from this path's end, and may not be in its lowest form.", "eV": {"r²SCAN+rVV10": -0.8, "HSE06-D3(BJ)": -0.89, "rev-vdW-DF2": -0.69, "RPBE": -0.22, "r²SCAN+rVV10 on a finer k-mesh": -0.8, "r²SCAN+rVV10 in VASP": -0.8}, "agreement": "The slab's 3 methods with dispersion agree on the sign, and span 0.20 eV, or 25% of r²SCAN+rVV10's value. RPBE, without dispersion, has the same sign as r²SCAN+rVV10."}, {"quantity": "reaction energy before anything leaves", "definition": "The energy of the path's end less that of the reactants apart.", "eV": {"r²SCAN+rVV10": -0.93, "HSE06-D3(BJ)": -1.03, "rev-vdW-DF2": -0.87, "RPBE": 0.12, "r²SCAN+rVV10 on a finer k-mesh": -0.93, "r²SCAN+rVV10 in VASP": -0.93}, "agreement": "The slab's 3 methods with dispersion agree on the sign, and span 0.16 eV, or 17% of r²SCAN+rVV10's value. RPBE, without dispersion, has the opposite sign to r²SCAN+rVV10."}, {"quantity": "desorption energy of what leaves", "definition": "The energy of the products apart less that of the path's end. It includes the surface's relaxation afterwards, and no barrier to it was searched for.", "eV": {"r²SCAN+rVV10": 0.13, "HSE06-D3(BJ)": 0.14, "rev-vdW-DF2": 0.18, "RPBE": -0.34, "r²SCAN+rVV10 on a finer k-mesh": 0.13, "r²SCAN+rVV10 in VASP": 0.14}, "agreement": "The slab's 3 methods with dispersion agree on the sign, and span 0.05 eV, or 38% of r²SCAN+rVV10's value. RPBE, without dispersion, has the opposite sign to r²SCAN+rVV10."}], "notes": ["A separate search over sites and conformers found no product of this equation alone that lies more than 0.05 eV below this path's.", "No rate is given, since the barrier or the vibrations that were calculated don't support one."], "states": {"about": "All of these are r²SCAN+rVV10's, unless a key names another method. An atom's number is its place in the cell, and a bonded neighbour is any atom within about 1.3 times the sum of the covalent radii, which at a saddle can be a mere contact. Energies count from the surface before the step, with any arriving gas far away. An imaginary wavenumber is from DFT's curvature along a direction that the optimiser's model gave, so its size is a lower limit. Stiff vibrations are the harmonic ones above 1300 cm⁻¹, of the atoms around the reacting bonds alone. A slab's gap and edges are those of the whole thin slab at its k-points, surface states and underside included, so they aren't the material's own. Where a molecule has no bound empty level, its LUMO is a state of its box. The dipole is the whole cell's, and is positive where its positive end is on top.", "in_order": [{"state": "the surface before the step", "is": "a minimum", "lengths_Å": {"O161–H167": 1.0, "H175–O161": 3.18, "O174–H175": 0.97}, "stiff_vibrations_per_cm": [3002, 3734], "bonded_neighbours_Å": {"O161": "H167 1.00, Sn150 2.10, Sn147 2.11", "H167": "O161 1.00", "O174": "H175 0.97, Sn144 2.02", "H175": "O174 0.97"}, "bader_charges_e": {"O161": -1.27, "H167": 0.64, "O174": -1.24, "H175": 0.59}, "gap_eV": {"r²SCAN+rVV10": 2.29, "HSE06-D3(BJ)": 3.39}, "band_edges_from_the_vacuum_eV": {"r²SCAN+rVV10": {"highest_filled": -7.49, "lowest_empty": -5.2}, "HSE06-D3(BJ)": {"highest_filled": -8.39, "lowest_empty": -5.0}}, "dipole_e_Å": -0.01}, {"state": "the arriving gas", "is": "a molecule of SiC₅H₁₅N", "lengths_Å": {"Si181–N195": 1.73}, "bonded_neighbours_Å": {"Si181": "N195 1.73, C186 1.87, C182 1.87, C190 1.88", "N195": "C196 1.45, C194 1.45, Si181 1.73"}, "bader_charges_e": {"Si181": 3.02, "N195": -1.51}, "homo_lumo_gap_eV": {"r²SCAN+rVV10": 4.76, "HSE06-D3(BJ)": 5.13}}, {"state": "the adsorbed complex", "is": "a minimum off the path, the lowest that was found with the gas whole, which may lie at another site", "energy_eV": -0.79, "lengths_Å": {"Si181–N195": 1.76, "N195–H179": 1.76, "Si181–H179": 2.73}, "stiff_vibrations_per_cm": [2916, 3630], "bonded_neighbours_Å": {"H179": "O172 1.00", "Si181": "N195 1.76, C182 1.86, C186 1.87, C190 1.87", "N195": "C196 1.46, C194 1.47, Si181 1.76"}, "bader_charges_e": {"H179": 0.61, "Si181": 3.0, "N195": -1.48, "sum over the atoms from the gas": 0.07}, "gap_eV": {"r²SCAN+rVV10": 0.69, "HSE06-D3(BJ)": 1.55}, "dipole_e_Å": 0.27}, {"state": "the path's start", "is": "a minimum", "energy_eV": -0.81, "lengths_Å": {"H167–N195": 1.11, "Si181–O174": 3.58, "O161–H167": 3.6, "H175–O161": 1.76, "Si181–N195": 1.84, "O174–H175": 0.99}, "stiff_vibrations_per_cm": [1524, 1565, 2051, 3170], "bonded_neighbours_Å": {"O161": "Sn147 2.01, Sn150 2.01", "H167": "N195 1.11", "O174": "H175 0.99, Sn144 2.05", "H175": "O174 0.99", "Si181": "N195 1.84, C190 1.85, C182 1.85, C186 1.86", "N195": "H167 1.11, C196 1.48, C194 1.48, Si181 1.84"}, "bader_charges_e": {"O161": -1.27, "H167": 0.55, "O174": -1.28, "H175": 0.61, "Si181": 2.98, "N195": -1.4, "sum over the atoms from the gas": 0.31}, "gap_eV": {"r²SCAN+rVV10": 2.24, "HSE06-D3(BJ)": 3.32}, "dipole_e_Å": 1.2}, {"state": "the saddle", "is": "a saddle", "energy_eV": -0.13, "lengths_Å": {"H167–N195": 1.03, "Si181–O174": 2.13, "O161–H167": 3.26, "H175–O161": 1.92, "Si181–N195": 2.0, "O174–H175": 0.98}, "angles_deg": {"O161–H167–N195": 105, "Si181–N195–H167": 102, "N195–Si181–O174": 76, "H175–O174–Si181": 117}, "imaginary_wavenumber_per_cm": 97, "stiff_vibrations_per_cm": [1332, 1429, 3324, 3376], "bonded_neighbours_Å": {"O161": "Sn150 2.01, Sn147 2.01", "H167": "N195 1.03", "O174": "H175 0.98, Sn144 2.10, Si181 2.13", "H175": "O174 0.98", "Si181": "C190 1.86, C182 1.89, C186 1.91, N195 2.00, O174 2.13", "N195": "H167 1.03, C196 1.48, C194 1.48, Si181 2.00"}, "bader_charges_e": {"O161": -1.27, "H167": 0.46, "O174": -1.32, "H175": 0.6, "Si181": 2.96, "N195": -1.25}, "gap_eV": {"r²SCAN+rVV10": 1.98, "HSE06-D3(BJ)": 2.8}, "dipole_e_Å": 0.67}, {"state": "the path's end", "is": "a minimum", "energy_eV": -0.93, "lengths_Å": {"H167–N195": 1.01, "Si181–O174": 1.71, "O161–H167": 2.58, "H175–O161": 1.48, "Si181–N195": 4.14, "O174–H175": 1.06}, "stiff_vibrations_per_cm": [1414, 1466, 2071, 3527], "bonded_neighbours_Å": {"O161": "Sn150 2.03, Sn147 2.03", "H167": "N195 1.01", "O174": "H175 1.06, Si181 1.71, Sn144 2.14", "H175": "O174 1.06", "Si181": "O174 1.71, C190 1.85, C186 1.86, C182 1.86", "N195": "H167 1.01, C196 1.45, C194 1.45"}, "bader_charges_e": {"O161": -1.27, "H167": 0.36, "O174": -1.47, "H175": 0.65, "Si181": 3.03, "N195": -1.04}, "gap_eV": {"r²SCAN+rVV10": 0.36, "HSE06-D3(BJ)": 1.28}, "dipole_e_Å": 0.24}, {"state": "the surface after the step", "is": "a minimum", "lengths_Å": {"Si181–O174": 1.66, "H175–O161": 1.0, "O174–H175": 1.77}, "stiff_vibrations_per_cm": [3121], "bonded_neighbours_Å": {"O161": "H175 1.00, Sn150 2.11, Sn147 2.11", "O174": "Si181 1.66, Sn144 2.01", "H175": "O161 1.00", "Si181": "O174 1.66, C190 1.86, C186 1.87, C182 1.88"}, "bader_charges_e": {"O161": -1.27, "O174": -1.52, "H175": 0.64, "Si181": 3.05}, "gap_eV": {"r²SCAN+rVV10": 1.77, "HSE06-D3(BJ)": 2.65}, "band_edges_from_the_vacuum_eV": {"r²SCAN+rVV10": {"highest_filled": -6.86, "lowest_empty": -5.09}, "HSE06-D3(BJ)": {"highest_filled": -7.54, "lowest_empty": -4.89}}, "dipole_e_Å": 0.07}, {"state": "the leaving gas", "is": "a molecule of C₂H₇N", "lengths_Å": {"H167–N195": 1.01}, "stiff_vibrations_per_cm": [1477, 3517], "bonded_neighbours_Å": {"H167": "N195 1.01", "N195": "H167 1.01, C194 1.45, C196 1.45"}, "bader_charges_e": {"H167": 0.34, "N195": -1.03}, "homo_lumo_gap_eV": {"r²SCAN+rVV10": 5.15, "HSE06-D3(BJ)": 5.61}}]}, "structures": {"about": "Positions in Å of the reacting groups and the atoms that hold them, with the vacuum along +z. The slab is periodic in its plane, so two bonded atoms may be printed a cell apart. The minima and saddles are r²SCAN+rVV10's.", "the path's start": "Sn144 5.90 8.32 18.49; Sn147 2.72 10.15 18.50; Sn150 5.26 11.93 18.48; O161 4.10 10.91 19.77; H167 5.63 8.39 21.83; O174 5.75 8.85 20.47; H175 5.11 9.61 20.39; Si181 6.67 6.77 23.23; C182 8.30 7.22 22.47; H183 8.86 7.96 23.05; H184 8.92 6.33 22.39; H185 8.18 7.61 21.46; C186 6.79 6.57 25.08; H187 7.40 5.69 25.30; H188 5.82 6.42 25.55; H189 7.28 7.43 25.56; C190 5.81 5.36 22.41; H191 4.95 5.01 22.99; H192 6.49 4.52 22.28; H193 5.45 5.65 21.42; C194 4.15 8.03 23.25; N195 5.59 8.23 22.93; C196 6.09 9.50 23.50; H197 3.76 7.22 22.65; H198 3.61 8.94 22.99; H199 4.03 7.83 24.32; H200 7.13 9.64 23.22; H201 6.01 9.48 24.59; H202 5.51 10.33 23.11", "the saddle": "Sn144 5.91 8.29 18.54; Sn147 2.72 10.16 18.50; Sn150 5.26 11.93 18.50; O161 4.09 10.89 19.77; H167 3.72 8.17 21.54; O174 5.67 8.64 20.60; H175 5.13 9.46 20.53; Si181 5.90 7.81 22.54; C182 7.73 8.16 22.27; H183 8.04 9.15 22.63; H184 8.27 7.44 22.90; H185 8.07 8.02 21.24; C186 5.96 8.14 24.42; H187 6.85 7.64 24.81; H188 5.11 7.80 25.01; H189 6.11 9.21 24.64; C190 5.61 6.01 22.18; H191 5.45 5.44 23.10; H192 6.49 5.60 21.69; H193 4.76 5.83 21.52; C194 3.08 7.64 23.35; N195 4.00 8.43 22.49; C196 3.77 9.87 22.72; H197 3.32 6.59 23.28; H198 2.06 7.80 23.01; H199 3.16 7.98 24.38; H200 4.37 10.48 22.04; H201 4.02 10.10 23.75; H202 2.72 10.12 22.54", "the path's end": "Sn144 5.90 8.31 18.49; Sn147 2.71 10.14 18.47; Sn150 5.26 11.93 18.49; O161 4.10 10.87 19.77; H167 2.22 10.47 21.49; O174 5.50 8.89 20.51; H175 4.88 9.73 20.32; Si181 5.87 8.61 22.15; C182 7.51 7.72 22.19; H183 8.37 8.23 21.75; H184 7.76 7.52 23.24; H185 7.42 6.76 21.68; C186 5.90 10.31 22.92; H187 6.12 10.24 23.98; H188 4.91 10.75 22.82; H189 6.63 10.99 22.47; C190 4.58 7.57 22.97; H191 4.85 7.43 24.02; H192 4.49 6.60 22.49; H193 3.61 8.07 22.92; C194 1.05 9.74 22.97; N195 2.20 10.50 22.50; C196 2.16 11.88 22.93; H197 1.09 8.72 22.59; H198 0.08 10.19 22.67; H199 1.07 9.69 24.06; H200 2.95 12.44 22.44; H201 2.31 11.94 24.01; H202 1.19 12.37 22.71"}, "notes_on_the_results": {"doubts": ["At the path's start O161–H167 parted already. No saddle was located for that, and one may lie higher.", "Another proposed path, which might be lower, came to nothing in DFT. The path has a hump, at which no saddle was found.", "One of the potential's lowest adsorbed complexes reacted as DFT relaxed it, by this step or another, so there may be a way with no barrier, or a deeper well before the saddle."]}, "run_times": ["search for the step's paths with the learned potential PET-MAD and D3(BJ) (202 atoms): 6,618 s on 16 vCPUs (Intel Xeon).", "first guesses at the step's saddles with the learned potential PET-MAD and D3(BJ) (202 atoms): 934 s on 16 vCPUs (AMD EPYC).", "searches for saddles and their ends with a learned potential, and not DFT, 3 runs (202 atoms): 29 to 374 s each on one shared H100.", "relaxations with a learned potential, and not DFT, 2 runs (192 to 202 atoms): 51 to 72 s each on one shared H100.", "checks of the proposed structures with the learned potential PET-MAD and D3(BJ), 2 runs (202 atoms): 93 to 495 s each on 8 vCPUs (AMD EPYC, Intel Xeon).", "r²SCAN+rVV10 relaxation in our DFT code, with the learned potential PET-MAD choosing the steps, 10 runs (180 to 202 atoms): 66 to 382 s each on 16 vCPUs (AMD EPYC, Intel Xeon).", "r²SCAN+rVV10 single point in our DFT code, with a search for lower electronic states, 15 runs (180 to 202 atoms): 91 to 1,053 s each on 16 vCPUs (AMD EPYC, Intel Xeon).", "r²SCAN+rVV10 relaxation of a molecule in our DFT code, with the learned potential PET-MAD choosing the steps, 3 runs (10 to 22 atoms): 17 to 37 s each on 8 vCPUs (AMD EPYC).", "r²SCAN+rVV10 single point of a molecule in our DFT code, with a search for lower electronic states, 5 runs (10 to 22 atoms): 19 to 65 s each on 8 vCPUs (AMD EPYC).", "r²SCAN+rVV10 search for saddles and their ends in our DFT code, with the learned potential PET-MAD choosing the steps (202 atoms): 14,544 s on 16 vCPUs (AMD EPYC).", "search for the lowest product with the learned potential PET-MAD and D3(BJ) (202 atoms): 1,453 s on 16 vCPUs (AMD EPYC).", "rev-vdW-DF2 single point of a molecule in our DFT code, with a search for lower electronic states, 2 runs (10 to 22 atoms): 17 to 30 s each on 8 vCPUs (AMD EPYC).", "RPBE single point of a molecule in our DFT code, with a search for lower electronic states, 2 runs (10 to 22 atoms): 12 to 18 s each on 8 vCPUs (AMD EPYC).", "HSE06-D3(BJ) single point of a molecule in our DFT code, with a search for lower electronic states (22 atoms): 15 s on one H200.", "HSE06-D3(BJ) single point of a molecule in our DFT code, with a search for lower electronic states (10 atoms): 20 s on 8 vCPUs (AMD EPYC).", "rev-vdW-DF2 single point in our DFT code, with a search for lower electronic states, 2 runs (180 to 202 atoms): 101 to 200 s each on 16 vCPUs (AMD EPYC, Intel Xeon).", "RPBE single point in our DFT code, with a search for lower electronic states, 2 runs (180 to 202 atoms): 91 to 420 s each on 16 vCPUs (AMD EPYC, Intel Xeon).", "HSE06-D3(BJ) single point in our DFT code, with a search for lower electronic states (180 atoms): 17 s on one H200.", "rev-vdW-DF2 single points on 4 structures in our DFT code, with a search for lower electronic states (202 atoms): 523 s on 16 vCPUs (AMD EPYC).", "RPBE single points on 4 structures in our DFT code, with a search for lower electronic states (202 atoms): 211 s on 16 vCPUs (AMD EPYC).", "HSE06-D3(BJ) single points on 4 structures in our DFT code, with a search for lower electronic states (202 atoms): 79 s on one H200.", "r²SCAN+rVV10 single points on 4 structures in our DFT code, with a search for lower electronic states (202 atoms): 1,419 s on 16 vCPUs (AMD EPYC).", "r²SCAN+rVV10 force constants by finite differences in our DFT code, 6 runs (180 to 202 atoms): 516 to 1,799 s each on 16 vCPUs (AMD EPYC).", "r²SCAN+rVV10 force constants by finite differences in our DFT code, 2 runs (10 to 22 atoms): 70 to 278 s each on 8 vCPUs (AMD EPYC).", "HSE06-D3(BJ) single point in our DFT code, with a search for lower electronic states (202 atoms): 2,272 s on 16 vCPUs (Intel Xeon)."]}